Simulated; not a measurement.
{"formula": "Ba2Ir3O9", "space_group": "I23", "property": "surface energy and work function", "of": {"face": "(1 1 0)", "terminations": ["O, with Ir at 1.03 Å beneath it as cut", "O, with O at 0.32 Å beneath it as cut"]}, "method": {"name": "r²SCAN on a slab", "program": "dft", "known_error": "In our r²SCAN tests on four faces of Fe and Ni, work functions were 0.25 to 1.0 eV too low, and Fe's mean surface energy matched measurement; other magnets' are untested."}, "notes": ["The slab was started in the crystal's magnetic order, and no other was tried at the face.", "The surface stress is rough: in our test on one face of a metal, it went from 0.8 to 1.9 N/m with the mesh and the thickness.", "The moments are sizes, for each element's outermost atoms, however deep those lie. Each is within a sphere whose radius is about 0.4 of its atom's shortest bond, so a change in that bond at the face changes the value by that alone.", "The cut isn't flat, but goes round some atoms.", "The cut breaks 11.1 Ba–O (2.61 to 3.00 Å) and 6.3 Ir–O (1.95 to 1.98 Å) bonds per nm², for the two new faces together.", "The slab's two sides differ, so its energy and stress are their means, and any pair of numbers is in the order of the terminations.", "The slab is bare and stoichiometric. A learned potential (PET-OMat) chose its cut and starting positions, from which r²SCAN relaxed it, with its middle held. A reconstruction may have been missed, and no other thickness was tried.", "The values leave out spin–orbit coupling.", "The remaining notes are on the crystal's structure and ground state.", "Without a U, r²SCAN can turn an insulating oxide or halide with moments into a metal.", "The magnetic orders were compared without spin–orbit coupling, which is strong on Ir, and can change which is lowest.", "r²SCAN can give a metal moments that are too large, or that the real one lacks, and can choose the wrong order."], "caution": "Some of these results are doubtful; see the notes after them.", "structure": {"cell": {"a": 9.452}, "sites": [["Ba", "8c", 0.1893, 0.1893, 0.1893], ["Ir", "12e", 0.3433, 0.5, 0], ["O", "12d", 0.3597, 0, 0], ["O", "24f", 0.0155, 0.3425, 0.7054]], "relaxed_in": "r²SCAN", "starting_structure": "a calculated one from the Materials Project", "slab": {"atoms": 112, "thickness_A": 13.4, "surface_cell": {"a": 9.45, "b": 13.37, "gamma": 90.0}}}, "values": {"mean_surface_energy_J_per_m2": 1.08, "work_function_eV": [3.95, 4.9], "mean_tensile_surface_stress_averaged_over_directions_N_per_m": 0.1, "outer_atoms_move_out_from_slab_middle_A": [{"O": 0.43}, {"O": 0.06}], "moment_within_spheres_of_topmost_atoms_μB": [{"Ir": 0.03}, {"Ir": 0.59}], "their_moment_within_spheres_in_the_crystal_μB": [{"Ir": 0.33}, {"Ir": 0.33}]}, "ground_state": {"method": "r²SCAN", "program": "dft", "energy_above_hull_meV_per_atom": 0, "magnetic_order": "antiferromagnetic"}, "notes_on_the_results": {"notes": ["Relaxing moves O atoms by up to 2.1 Å, so the values are of a face that has rearranged, and may no longer end as it was cut.", "Another cut of this face gives 1.07 J/m², as the mean of its two sides.", "Another cut of this face, which the learned potential puts about as low or lower, wasn't calculated to the end or failed a check.", "The remaining notes are on the crystal's structure and ground state.", "Spin–orbit coupling takes the ground state's largest spin moment from 0.33 to 0.16 μB."]}, "run_times": {"this_property": ["The learned potential PET-OMat, first guess at the structure, which DFT may not use (56 atoms): 8 s on 4 vCPUs (Intel Xeon).", "The learned potential PET-OMat, screening and relaxations of candidate slabs, 6 runs: from 8 s (at most 96 atoms) to 5.6 min (at most 156 atoms, 3 faces) on 16 vCPUs, summing to 12 min.", "r²SCAN relaxation in a fixed cell, 3 runs (112 atoms, spin-polarised, cell with vacuum): from 94 min (12 k-points, 8 steps) to 2.0 h (12 k-points, 16 steps) on 32 vCPUs (AMD EPYC), summing to 5.2 h.", "r²SCAN relaxation in a fixed cell, 2 runs (112 atoms, 9 k-points, spin-polarised, cell with vacuum): 57 min (7 steps) and 95 min (11 steps) on 16 vCPUs (AMD EPYC).", "r²SCAN single point, 6 runs (spin-polarised): from 11 min (112 atoms, 25 k-points, cell with vacuum) to 2.0 h (112 atoms, 30 k-points, cell with vacuum) on 32 vCPUs, summing to 7.6 h.", "r²SCAN single point, 2 runs (56 atoms, spin-polarised): 12 min (252 k-points) and 18 min (300 k-points) on 16 vCPUs (AMD EPYC).", "r²SCAN relaxation in a fixed cell, with its SCF unconverged, 2 runs (112 atoms, 12 k-points, spin-polarised, cell with vacuum): 52 to 98 min each on 32 vCPUs.", "r²SCAN relaxation in a fixed cell, out of memory (112 atoms, 12 k-points, spin-polarised, cell with vacuum): 4 s on 32 vCPUs (AMD EPYC).", "r²SCAN single point, with its SCF unconverged (112 atoms, 25 k-points, spin-polarised, cell with vacuum): 38 min on 32 vCPUs (AMD EPYC).", "Together these used 562 vCPU-hours.", "These runs were for 6 cuts of its faces together."]}}